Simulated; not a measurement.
{"formula": "Cs2O2", "space_group": "Immm", "property": "point defect", "of": {"defect": "interstitial H"}, "method": {"name": "r²SCAN+rVV10 supercell at one k-point, searched from several starting structures in PBEsol, corrected for its size, and set against HSE06's band edges", "program": "VASP 6.6.1, with our DFT code for the band edges and the permittivity, and pydefect 0.10.1 for the correction", "known_error": "Hydrogen's levels were 0.07 eV from measured ones on average in eight semiconductors, though in wide gaps it came out deep where a shallow state is also seen, and localised holes were up to 0.8 eV too deep; formation energies were 0.5 eV off for Schottky and Frenkel pairs, nearly all in halides, and a like calculation of neutral oxygen vacancies was 0.8 eV off."}, "notes": ["Charges from +1 to −1 were calculated, in a supercell of 48 atoms whose images lie 9.8 Å apart. There, at one mean-value k-point, away from Γ, VASP relaxed ten defect structures with PBEsol, and then, with r²SCAN+rVV10, the best at each charge that the defect held. A relaxation stops, often at its first step in the second functional, once it is predicted to gain under 4 meV more in the first or 8 meV in the second, and that gain is counted. One that runs out of steps may have up to 50 meV left. The size correction (after Kumagai and Oba) uses a static permittivity of 6.7 to 7.4 by axis.", "The remaining notes are on the crystal's structure and ground state.", "The gap in r²SCAN+rVV10 is typically 20 to 30% too narrow, by our tests."], "caution": "Some of these results are doubtful; see the notes after them.", "values": {"host_band_gap_eV": 3.22, "stable_charges": [0, -1], "further_charges_may_be_stable": true, "transition_levels": [{"charges": "0/-1", "above_valence_band_eV": 1.08, "below_conduction_band_eV": 2.14, "kind": "hole localised at the defect"}], "formation_energy_with_fermi_level_at_valence_band_top_eV": {"+1": 1.63, "0": 0.94, "-1": 2.02}, "formation_energy_with_fermi_level_in_mid_gap_eV": 0.41, "growth_for_these_energies": {"favours_the_defect": "most", "chemical_potentials_from_elements_at_0_K_eV": {"H": -1.95}, "in_equilibrium_with": ["solid CsOH from the Materials Project"]}, "unpaired_electrons": {"0": 1, "-1": 0}, "capture_of_a_carrier": {"charge_before": 0, "captures": "electron", "zero_phonon_line_eV": 2.14, "relaxation_energy_eV": 0.86, "mean_phonon_energy_meV": 86, "huang_rhys_factor": null, "classical_barrier_to_nonradiative_capture_eV": 0.48, "emission_peak_if_radiative_eV": 1.28, "emission_width_at_300_K_eV": 0.66}}, "structure": {"cell": {"a": 4.258, "b": 6.384, "c": 7.483}, "sites": [["Cs", "4i", 0, 0, 0.2517], ["O", "4g", 0, 0.383, 0]], "relaxed_in": "r²SCAN+rVV10", "starting_structure": "a measured one from the Crystallography Open Database"}, "ground_state": {"method": "r²SCAN+rVV10", "program": "our DFT code", "energy_above_hull_meV_per_atom": 0, "magnetic_order": "none"}, "notes_on_the_results": {"notes": ["Aligned by the mean electrostatic potential, HSE06's valence-band top lies 0.76 eV below r²SCAN+rVV10's, and its conduction-band bottom 0.39 eV above r²SCAN+rVV10's, whose gap is 2.08 eV with the supercell's settings. Unless it is said below, a deep level stays put while those edges move, so its depth changes by that edge's shift.", "At the level (0/−1) the hole is localised on a bonded pair of O that were 1.51 Å apart. Its energy is taken from the orbital that it empties, in the distorted cell with that orbital filled, since r²SCAN would spread it out, and moves with the valence-band top from r²SCAN to HSE06. It isn't known whether the defect can turn positive, since no starting structure put a second hole into the first one's distortion.", "At a charge of −1, it has 1 O at 0.97 Å, and one O atom has moved 2.9 Å towards it. At a charge of 0 the defect has the localised hole. It is shared by two O that were already bonded, and hold 47% of its orbital each. Their bond shortens from 1.51 to 1.37 Å. The first O's 6 bonds to Cs, of 2.89 to 3.15 Å, lengthen by between 0.07 and 0.20 Å.", "At a charge of +1 it or the atoms near it can rearrange, but the best such structure that was found misses being stable by 0.69 eV where it comes nearest: it has 1 O at 0.97 Å.", "From H₂ gas at 1000 K and 1 bar, whatever else that would form, H⁺ costs 0.39 eV with the Fermi level at the valence-band top.", "At a charge of 0 the defect can capture an electron from the conduction-band bottom, which frees 2.14 eV. The atoms then move, by 4.9 amu^½ Å in mass-weighted distance, and give 0.86 eV to phonons, so the emission peaks at 1.28 eV. Of that relaxation, 0.32 eV is the correction for the cell's size, mostly for the ions' polarisation beyond it. The motion and its forces are only those within the cell. By the forces that set off that motion, the phonons' mean energy is 86 meV, and so the Huang–Rhys factor is 10. That makes the band 0.64 eV wide at half its height in the cold, and 0.66 eV at 300 K. The two states' parabolas cross 0.48 eV up, which is the classical barrier to capture without light. Any error in HSE06's gap passes into these energies. Stiff modes rule the phonons' mean energy, and far softer ones the atoms' motion, so that Huang–Rhys factor can't be trusted. The electron is taken from its band's edge, though by this method it first traps itself in this crystal, by perhaps 1.21 eV, which would lower the zero-phonon line by as much. In our tests in GaN, this method's emission peaks were 0.15 to 0.9 eV too low.", "By this method a hole also traps itself in the perfect crystal, by 0.45 eV, so no more than the rest of its depth binds it to the defect.", "H₂ and O₂ are taken as no richer than at 1000 K and 1 bar, and all else is at 0 K. Steam and hydrogen's other gaseous compounds are counted only as solids at 0 K, so in a crystal that hydrogen reduces easily the true formation energy is higher. With the Fermi level less than 1.20 eV below the conduction-band bottom its energy is below zero, so it would form until it had pushed the Fermi level back.", "Only the nearest neighbours are listed, so longer bonds may be left out. HSE06 often makes so wide a gap too narrow, by a few tenths of an eV or, in the widest, by over 2 eV, so levels may lie further from one edge or both than is given, and one just inside the true gap may be missed. The edges' error also passes into the formation energies of charged states, and of those with a shallow or localised carrier."]}, "run_times": {"this_property": ["Our DFT code, r²SCAN single point, 2 runs (4 atoms): 4 s (96 k-points) and 6 s (360 k-points) on 4 vCPUs (AMD EPYC).", "Our DFT code, r²SCAN single point with band energies, 3 runs (4 atoms, 96 k-points): from 4 s (bands at 15 k-points) to 7 s (bands at 126 k-points) on 4 vCPUs (AMD EPYC), summing to 15 s.", "Our DFT code, HSE06 single point with band energies (4 atoms, 108 k-points, bands at 2 k-points): 27 s on 16 vCPUs (Intel Xeon).", "Our DFT code, r²SCAN single point with band energies (4 atoms, 192 k-points, bands at 4 k-points): 3 s on 4 vCPUs (AMD EPYC 9R45).", "Our DFT code, r²SCAN DFPT Γ-point phonons, permittivity and Born charges with their ground state (4 atoms, 160 k-points, further k-points of its own for the field's response): 28 s on 4 vCPUs (Intel Xeon 6975P-C).", "pydefect, finite-size charge corrections, 21 runs: 2 to 3 s each on 4 vCPUs (AMD EPYC), summing to 58 s.", "Its runs, timed or not, include those on the perfect crystal, and any on an element, but not those behind its hull of competing phases."]}}